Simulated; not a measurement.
{"formula": "TlHgCl3", "space_group": "Pnma", "property": "the gap in a hybrid whose exact exchange follows the crystal's screening at every distance", "method": {"name": "a range-separated dielectric-dependent hybrid, starting from the crystal as relaxed in r²SCAN+rVV10", "program": "dft", "run_in": "DD-RSH-CAM with spin–orbit coupling", "in_general": "DD-RSH-CAM (Chen et al., 2018, Phys. Rev. Materials 2, 073803) has full exact exchange at short range, and at long range a share 1/ε∞, by r²SCAN. Elements beyond Ni bring spin–orbit coupling, except beside some lanthanides. Zero-point motion is omitted. On 37 semiconductors without O or Cu, at measured cells, its mean error was 0.16 eV, and plain HSE06's 0.22. Many oxides' gaps are 0.5 to 1 eV too wide. The DFT code gives the permittivity, the screening and the levels. Our own scripts fit the range, and find the band edges, taking levels between the k-mesh's points from a like hybrid of shorter range."}, "structure": {"cell": {"a": 8.911, "b": 4.275, "c": 14.072}, "sites": [["Tl", "4c", 0.0601, 0.25, 0.1704], ["Hg", "4c", 0.3268, 0.25, 0.95], ["Cl", "4c", 0.2201, 0.25, 0.7909], ["Cl", "4c", 0.3441, 0.25, 0.5134], ["Cl", "4c", 0.4594, 0.25, 0.1044]], "relaxed_in": "r²SCAN+rVV10", "starting_structure": "a calculated one from the Materials Project"}, "values": {"band_gap_by_DD-RSH-CAM_in_eV": 4.35, "excess_of_the_least_direct_gap_over_the_band_gap_by_DD-RSH-CAM_in_eV": 0, "electronic_permittivity_by_r²SCAN": 4.26, "inverse_range_of_the_screening_in_Å⁻¹": 1.24}, "notes_on_the_results": {"notes": ["The DFT code calculated the crystal as relaxed in r²SCAN+rVV10, with no atom moved, and made its orbitals self-consistent in the dielectric-dependent hybrid DD-RSH-CAM. Here its share of exact exchange falls from 100% at short range to 23.5% at long range, and the rest is PBE's. The share is half way down when two electrons are 0.38 Å apart.", "The share at long range is the inverse of the electronic permittivity, which by perturbation theory in r²SCAN is 4.26, the mean of the principal values 4.07, 4.20 and 4.50.", "The inverse range, μ = 1.24 Å⁻¹, is fitted to the screening, as calculated at 1202 wavevectors in the random-phase approximation on r²SCAN's bands.", "Band gap in DD-RSH-CAM, with spin–orbit coupling: 4.35 eV, direct, at the zone-boundary point k = (0, 0, 0.5). Without the coupling the band gap is 4.38 eV. The change that the coupling makes was found on a coarser k-mesh. Here k is in the reciprocal axes of the conventional cell."]}, "run_times": {"this_calculation": ["r²SCAN DFPT permittivity and Born charges with their ground state (20 atoms, 36 k-points, further k-points of its own for the field's response): 20 s on 16 vCPUs (AMD EPYC).", "RPA@r²SCAN dielectric matrix at one q-point with its ground state (20 atoms, 2 k-points, 2,236 empty bands, 100 eV screening cutoff): 96 s on 16 vCPUs (AMD EPYC).", "DD-RSH-CAM single point (20 atoms, 24 k-points): 68 s on 32 vCPUs (AMD EPYC).", "DD-RSH-CAM single point (20 atoms, 8 k-points): 37 s on 16 vCPUs (AMD EPYC).", "DD-RSH-CAM's screened stand-in single point with band energies (20 atoms, 24 k-points, bands at 7 k-points): 2.4 min on 32 vCPUs (AMD EPYC).", "DD-RSH-CAM's screened stand-in single point with band energies (20 atoms, 8 k-points, bands at 7 k-points): 4.0 min on 16 vCPUs (AMD EPYC).", "r²SCAN+SOC single point with band energies (20 atoms, 12 k-points, with a search for the band edges over many further k-points): 29 s on 16 vCPUs (Intel Xeon).", "DD-RSH-CAM+SOC single point (20 atoms, 8 k-points): 10 min on 16 vCPUs (AMD EPYC).", "DD-RSH-CAM's screened stand-in+SOC single point with band energies (20 atoms, 8 k-points, bands at 2 k-points): 6.8 min on 32 vCPUs (AMD EPYC).", "Together these used 10 vCPU-hours."]}}